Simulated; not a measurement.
{"formula": "FeV4O12", "space_group": "P1", "property": "magnetic ground state among collinear orders", "method": {"name": "r²SCAN+U (U = 2.5 eV on Fe and 1 eV on V)", "program": "dft", "known_error": "On oxides and halides with a U in our tests, it told rightly whether a magnet has a net moment or is an antiferromagnet in 158 of 184, missed measured ordered moments by 0.3 μB on average, and gave an order to 10 of 11 that really have none. Its competing phases and elements may have used any of our builds. Put on one zero, their energies agreed within 0.13 meV per atom in nine of ten, but about one magnetic run in fifty ended in another state."}, "notes": ["The moments are spins alone, and a site's is that within a sphere whose radius is about 0.4 of its atom's shortest bond.", "A label such as V1 counts that element's sites, in the structure's order.", "In our tests on oxides, the gap in r²SCAN with a U missed measured ones by 0.5 eV on average, and was about as often too wide as too narrow."], "caution": "Some of these results are doubtful; see the notes after them.", "values": {"magnetic_order": "antiferromagnetic", "kind_of_order_is_decided_in_this_method": false, "net_moment_μB_per_formula_unit": 0.0, "site_moments_μB": {"Fe": [3.97, -3.97], "V1": [0.06, -0.06], "V2": [0.03, -0.03], "V3": [0.13, -0.13], "O5": [0.63, -0.63], "O8": [0.07, -0.07], "O12": [0.06, -0.06], "O2": [0.05, -0.05], "O11": [0.06, -0.06], "O1": [0.05, -0.05], "O6": [0.06, -0.06], "O7": [0.22, -0.22]}, "list_of_orders_from_another_structure_or_filling": [{"order": "parallel spins", "energy_meV_per_magnetic_atom": 0}, {"order": "the ground state's order (spins opposed in none of the Fe–Fe pairs at 5.93 Å and half at 6.55 Å)", "energy_meV_per_magnetic_atom": 4.2}, {"order": "parallel spins with the moments on O reversed", "energy_meV_per_magnetic_atom": 5.6}, {"order": "spins opposed in all of the Fe–Fe pairs at 5.93 Å and all at 6.55 Å", "energy_meV_per_magnetic_atom": 6.4}]}, "structure": {"cell": {"a": 5.927, "b": 6.534, "c": 6.575, "alpha": 78.11, "beta": 75.57, "gamma": 76.08}, "sites": [["Fe", "1a", 0, 0, 0], ["V", "1a", 0.053, 0.8396, 0.5366], ["V", "1a", 0.5251, 0.226, 0.3172], ["V", "1a", 0.5278, 0.7232, 0.7177], ["V", "1a", 0.9995, 0.4389, 0.1576], ["O", "1a", 0.0562, 0.2962, 0.9624], ["O", "1a", 0.0801, 0.9626, 0.286], ["O", "1a", 0.2315, 0.367, 0.2997], ["O", "1a", 0.3305, 0.6784, 0.5772], ["O", "1a", 0.372, 0.908, 0.8955], ["O", "1a", 0.5096, 0.0461, 0.5347], ["O", "1a", 0.5302, 0.5323, 0.9159], ["O", "1a", 0.6615, 0.0939, 0.1144], ["O", "1a", 0.7244, 0.3897, 0.3214], ["O", "1a", 0.8369, 0.684, 0.5868], ["O", "1a", 0.9739, 0.0185, 0.7018], ["O", "1a", 0.9747, 0.6964, 0.0521]], "relaxed_in": "r²SCAN+U (U = 2.5 eV on Fe and 1 eV on V)", "starting_structure": "a calculated one from the Alexandria database"}, "ground_state": {"method": "r²SCAN+U", "program": "dft", "energy_above_hull_meV_per_atom": 107}, "notes_on_the_results": {"notes": ["The lowest orders lie so close that the rougher and the final runs rank them differently, so the kind of order isn't decided.", "By their coarse meshes of k-points, the list's energies can be several meV off.", "The runs in the list of orders had another structure, spin state or filling of the orbitals than the ground state, so their energies don't measure the coupling of its spins.", "The crystal's relaxation began in space group C2 with 17 atoms in the primitive cell, and didn't keep that symmetry.", "Spins are parallel out to 5.93 Å, and opposed in all of the Fe–Fe pairs at 6.53 Å and in none at 6.57 Å. The spins form alternating (010) layers, 6.3 Å apart.", "This is the lowest state found from 22 collinear starts. The list's distances and energies, per Fe, are from rougher runs with fewer k-points, on one structure from earlier in the search, far from the final one. With the two compared states relaxed and with the full k-points, this state lies 0.7 meV per Fe below parallel spins. The list leaves out further states, from +5.6 up.", "Parallel spins gain 216 meV per Fe by a distortion that changes the crystal's symmetry, to which an opposed order led, and the comparison allows for that."]}}